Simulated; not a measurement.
{"formula": "Rh4Ir2Pd", "space_group": "R-3m", "property": "Mössbauer parameters", "of": {"nucleus": "193Ir"}, "method": {"name": "r²SCAN", "program": "dft", "known_error": "These runs use's own PAW data, which differ from the ground state's."}, "notes": ["Spin–orbit coupling is left out, which can move the gradients at and beside Ir. In our tests it moved some heavy elements' by next to nothing, and Bi's in Bi₂Se₃ by over half."], "structure": {"cell": {"a": 2.705, "c": 46.439}, "sites": [["Rh", "6c", 0, 0, 0.1428], ["Rh", "6c", 0, 0, 0.2844], ["Ir", "6c", 0, 0, 0.429], ["Pd", "3a", 0, 0, 0]], "relaxed_in": "r²SCAN", "starting_structure": "a calculated one from the Alexandria database"}, "values": {"sites": {"Ir": {"isomer_shift_mm_per_s": 0.47, "quadrupole_splitting_mm_per_s": 0.61, "Vzz_1e21_V_per_m2": 3.93, "asymmetry": 0, "Vzz_axis": "along c"}}}, "ground_state": {"method": "r²SCAN", "program": "dft", "energy_above_hull_meV_per_atom": 28, "magnetic_order": "none"}, "notes_on_the_results": {"notes": ["The parameters are for atoms at rest. Velocities are for the γ ray of 73 keV. The splitting has the sign of eQVzz, for the ground level's tabulated quadrupole moment Q of +751 mb (Stone, IAEA, INDC(NDS)-0833, 2021).", "By Löwdin's projections in the DFT code, Ir's d orbitals hold 7.81 electrons, and dxy + dx²−y² − (dxz + dyz)/2 − dz² is −0.01, with z along the axis of Vzz. These counts move charge from anions to cations, so they compare only between sites with like neighbours, and to about 0.03 electron. A positive imbalance makes Vzz more positive, but uneven p orbitals, which aren't counted, often outweigh it.", "The isomer shift is against Ir metal, from the density at the nucleus by a straight line that is fitted to the measured shifts of 7 sites. So few sites make the known error itself unsure, and five of them are complex ions, which we calculated in salts of our own choice."]}, "run_times": {"this_property": ["r²SCAN single point with electric field gradients (7 atoms, 4,624 k-points): 2.5 min on 4 vCPUs (Intel Xeon).", "r²SCAN single point with electric field gradients on a coarser k-mesh as a check (7 atoms, 2,700 k-points): 45 s on 4 vCPUs (Intel Xeon).", "r²SCAN single point (7 atoms, 1,323 k-points): 22 s on 4 vCPUs (AMD EPYC).", "Together these used 14 vCPU-minutes."]}}